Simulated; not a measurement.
{"formula": "Ba3SrCo4O12", "space_group": "Pmm2", "property": "band gap and magnetic moments under pressure", "method": {"name": "r²SCAN+U (U = 2.3 eV on Co), from cells of slightly less and more volume with the shape and atoms relaxed, at 0 K", "program": "dft", "known_error": "In our tests of r²SCAN on nine mostly stiff crystals without moments, the gap's dE/d ln V was on average 1.0 eV from the measured one and its dE/dP 7 meV per GPa, though a soft crystal's error per GPa can be many times that, and those tests say nothing of a magnet's slopes."}, "notes": ["The remaining notes are on the crystal's structure and ground state.", "In our tests on oxides, the gap in r²SCAN with a U missed measured ones by 0.5 eV on average, and was about as often too wide as too narrow.", "r²SCAN+U can choose the wrong magnetic order, or give one to a crystal that really has none."], "caution": "Some of these results are doubtful; see the notes after them.", "structure": {"cell": {"a": 4.749, "b": 5.611, "c": 9.705}, "sites": [["Ba", "1a", 0, 0, 0], ["Ba", "1b", 0, 0.5, 0.4976], ["Ba", "1c", 0.5, 0, 0.6665], ["Sr", "1d", 0.5, 0.5, 0.1645], ["Co", "2e", 0.2498, 0, 0.329], ["Co", "2f", 0.2498, 0.5, 0.8365], ["O", "1a", 0, 0, 0.4804], ["O", "1b", 0, 0.5, 0.9872], ["O", "1c", 0.5, 0, 0.1788], ["O", "1d", 0.5, 0.5, 0.6859], ["O", "2g", 0, 0.2236, 0.2552], ["O", "2g", 0, 0.2785, 0.7605], ["O", "2h", 0.5, 0.2249, 0.4013], ["O", "2h", 0.5, 0.28, 0.9133]], "relaxed_in": "r²SCAN+U (U = 2.3 eV on Co)", "starting_structure": "a calculated one from the Materials Project"}, "values": {"gap_slope_with_pressure_meV_per_GPa": -31.9, "gap_slope_with_log_volume_eV": 3.06, "least_direct_gap_slope_with_log_volume_eV": null, "log_moment_slope_with_log_volume": 0.94, "hydrostatic_bulk_modulus_GPa": 96.0}, "ground_state": {"method": "r²SCAN+U", "program": "dft", "energy_above_hull_meV_per_atom": 11, "band_gap_eV": 1.45, "magnetic_order": "antiferromagnetic", "kind_of_order_is_decided_in_this_method": false}, "notes_on_the_results": {"notes": ["With 2% less and more volume (steps of 0.02 in ln V), and the shape and atoms relaxed, in the same magnetic order, the pressure changes by +2.02 and −1.83 GPa, which is a bulk modulus of 96.0 GPa. Each 1% of volume changes a by 0.27%, b by 0.36% and c by 0.37%.", "The r²SCAN+U gap changes by −62 meV when squeezed and by +60 meV when stretched, so dE/d ln V is 3.06 eV and dE/dP is −31.9 meV per GPa.", "The least direct gap is given no slope, since the cell folds the bands of a smaller one.", "The integral of the spin density's size, which is 0.26 μB per atom, changes by −1.86% when squeezed and by +1.90% when stretched, so d ln m/d ln V is 0.94.", "Its elastic constants didn't settle whether the structure is mechanically stable, and these results are for it with its symmetry kept.", "The remaining notes are on the crystal's structure and ground state.", "The magnetic order is undecided, since the lowest states are too close to rank with confidence.", "The gap depends on the order: in r²SCAN+U and on the same k-points, another state, with a net moment of 4.0 μB per formula unit, has a gap that is 0.10 eV narrower."]}, "run_times": {"this_property": ["r²SCAN+U relaxation in a fixed cell, 7 runs (40 atoms, 72 k-points, spin-polarised): from 88 s (2 steps) to 3.5 min (6 steps) on 16 vCPUs (AMD EPYC), summing to 17 min.", "r²SCAN+U single point with band energies, 3 runs (40 atoms, 72 k-points, bands at 36 k-points, spin-polarised): 59 to 97 s each on 16 vCPUs (AMD EPYC), summing to 4.1 min.", "Together these used 5.6 vCPU-hours."]}}